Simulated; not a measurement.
{"formula": "Sc4TiCu5", "space_group": "P4/mmm", "property": "optical response and colour of a metal", "method": {"name": "r²SCAN", "program": "dft", "known_error": "In our tests on 21 metals, its reflectance near 633 nm missed the measured one by 4 percentage points in the median, but by 19 to 28 in copper, TiN and AuAl₂, and in an earlier test by 38 in VN."}, "notes": ["The spectrum is that of independent particles, without local fields or spin–orbit coupling. The free electrons' damping isn't calculated, but taken as 0.1 eV. The transitions between bands are smeared by 0.1 eV, and their lifetimes, which would smooth peaks and dips, are left out.", "A reflectance is a flat surface's at normal incidence, and the colour is that of its mirror reflection in daylight. They and ε are means over polarisations. The film is free-standing and has that mean ε, and the sunlight is AM1.5G. The sphere is far smaller than the wavelength, and a value for a range is a mean over photon energy. The dip is the lowest clear local minimum from 390 to 750 nm, and its place is only rough.", "r²SCAN puts the filled d bands of Cu too high, so any transitions from them begin too low, in a true metal by some tenths of an eV. These are the figures of the magnetic order that is given, and can change much with that order. The plasma energy and colour can be far off if the moments are false.", "The lowest plasmon is taken as the first energy at which ε₁ rises through zero with an ε₂ under 2, or under 5 if that zero is sharp. The strongest peak of energy loss can lie far higher. Over 8 eV ε₁ often grazes zero, so the plasmon can be many eV wide, and another zero could have counted. Its energy hasn't been tested against measurement.", "The remaining notes are on the crystal's structure and ground state.", "r²SCAN can give a metal moments that are too large, or that the real one lacks, and can choose the wrong order."], "caution": "The crystal's structure or ground state is in some doubt; see the notes after the results.", "values": {"unscreened_plasma_energy_of_free_electrons_eV": 4.53, "least_unscreened_plasma_energy_over_polarisations_eV": 3.44, "polarisation_of_plasmon_and_onset": "across c", "lowest_plasmon_eV": 13.22, "interband_onset_eV": null, "reflectance_percent": {"450 nm": 32, "550 nm": 39, "633 nm": 48, "650 nm": 49}, "permittivity_at_633_nm": {"ε1": -2.9, "ε2": 8.4}, "dip_in_reflectance": {"wavelength_nm": 460, "reflectance_percent": 32}, "interband_ε2": {"0.5 eV": 102, "0.75 eV": 35, "1 eV": 15, "1.25 eV": 9.0, "1.5 eV": 8.0, "2 eV": 8.0, "3 eV": 8.2, "5 eV": 7.9}, "plasmonic_quality_−ε1/ε2_at_633_nm": 0.34, "colour_CIELAB": {"L*": 70, "a*": 5, "b*": 10, "C*": 12}, "sunlight_absorbed_by_an_opaque_piece_percent": 41, "daylight_through_a_10_nm_film_percent": 49, "width_of_hyperbolic_range_eV": 0.0, "absorption_of_a_small_sphere_in_water_um2_per_um3": {"400 to 700 nm": 25, "700 to 1350 nm": 8.9}, "mean_interband_ε2_from_800_to_2500_nm": 26}, "structure": {"cell": {"a": 3.204, "c": 15.989}, "sites": [["Sc", "2g", 0, 0, 0.1928], ["Sc", "2g", 0, 0, 0.3977], ["Ti", "1a", 0, 0, 0], ["Cu", "1d", 0.5, 0.5, 0.5], ["Cu", "2h", 0.5, 0.5, 0.0881], ["Cu", "2h", 0.5, 0.5, 0.2959]], "relaxed_in": "r²SCAN", "starting_structure": "a calculated one from the Alexandria database"}, "ground_state": {"method": "r²SCAN", "program": "dft", "energy_above_hull_meV_per_atom": 24, "magnetic_order": "ferromagnetic", "kind_of_order_is_decided_in_this_method": false}, "notes_on_the_results": {"notes": ["The free electrons' plasma energy is 4.53 eV (5.0 across c and 3.4 along c). The plasmon is given for light polarised across c, where the crystal conducts best. That polarisation's ε₁ first rises through zero at 2.35 eV, but with an ε₂ of 7.2 that is too damped to count as a plasmon. The lowest zero that is sharp, or has little loss, is the plasmon at 13.22 eV.", "Up to 8 eV, the mean ε₂ of the transitions between bands has local peaks of 10 at 3.9 eV and 10 at 5.4 eV. For light polarised across c, the ε₂ of the transitions between bands is already over 1 at 0.3 eV, the lowest energy that is looked at, so no onset is given. A clear window, in which it stays under 1 just above the plasmon, is looked for only where the plasmon lies under 5 eV.", "Between 0.5 and 5 eV, a small sphere of it in water absorbs with its most prominent peak at 2.28 eV, where its cross-section for each volume is 29 μm² per μm³ and ε is −0.60 + 7.1i. By 5 eV that cross-section has risen further, to 48. The sphere's plasmon needs ε₁ near −3.5 and a small ε₂.", "From 4.46 eV to 4.63 eV, ε₁ is negative for one polarisation and positive for another. But to count as hyperbolic it has to be larger in size than ε₂ in both, and no such range is 0.05 eV wide. Within that stretch it comes nearest at 4.56 eV, where ε is 0.90 + 8.6i across c and −0.29 + 7.8i along c.", "The remaining notes are on the crystal's structure and ground state.", "The magnetic order is undecided, since the lowest states are too close to rank with confidence."]}, "run_times": {"this_property": ["r²SCAN single point with independent-particle optics (10 atoms, 512 k-points, 128-point k-mesh for the optics, 155 bands, k·p interpolation between the k-points, spin-polarised): 3.1 min on 4 vCPUs (AMD EPYC)."]}}